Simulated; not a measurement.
{"property": "adsorption energy", "adsorbate": "NH3", "adsorbate_name": "ammonia", "adsorbate_formula": "H3N", "surface": "a free monolayer of MoS₂", "series": ["Adsorption of the hydrides of C, N, O and F on a free monolayer of MoS₂, changing the element", "Adsorption of the hydrides of group 15 on a free monolayer of MoS₂, changing the element", "Adsorption of ammonia and the methylamines on a free monolayer of MoS₂, changing the number of methyl groups", "Adsorption of ammonia and the primary amines, RNH2, on a free monolayer of MoS₂, changing the group R", "Adsorption of NHx on a free monolayer of MoS₂, changing the number of H", "Adsorption of NH3 on layered materials, changing the material"], "definition": "The energy of the slab with one adsorbate, less those of the relaxed clean slab and the free adsorbate, so that a negative one means binding. It has no zero-point, thermal or spin–orbit term.", "method": "Plane-wave PAW DFT, with a dipole correction and Gaussian smearing of 0.01 eV, extrapolated to none. r²SCAN+rVV10 relaxed the slabs at a cutoff of 570 eV with a shifted 2×2 mesh. rev-vdW-DF2, RPBE-D3, HSE06-D3 and ωB97M-V are self-consistent single points on those structures, at 510 eV (570 for ωB97M-V). D3 is the dftd3 library's, with zero damping for RPBE and Becke–Johnson damping for HSE06. The free adsorbate is in a box, at Γ. The DFT code's cutoffs are the middle of a smooth edge, and its single points have its search for lower electronic states. The slab's runs have no spin, and that with the adsorbate was tested for a magnetic state.", "slab": "The sheet has the bulk crystal's lattice, and one atom is held so that it can't drift. Its cell has 32 S and 16 Mo, and one adsorbate on one side, which is 0.72 per nm².", "search": "The learned potential PET-MAD with D3 and another learned potential proposed poses from 208 starts and 72 further moves. DFT took a few steps in 10 trials, and went on to relax 4. The search was for the whole molecule, and didn't look for its reactions, whose products may lie much lower. Starts were put in contact, so a barrier may lie between the gas and a structure here.", "known_errors": "Against 9 measured energies of hydrocarbons, N₂ and CO on graphite or graphene, r²SCAN+rVV10 passed our check. It missed them by 0.01 eV on average (3% of their mean), and changes between like cases by 0.02 eV (7%). The other methods' errors in the energies were 6% in rev-vdW-DF2 and 6% in RPBE-D3. No other layered crystal was checked, so this case counts as unchecked. In 76 adsorptions of molecules on silicon and, less often, its oxide and nitride, mostly weak ones, the mean differences from our values corrected to CCSD(T) were 8% (0.05 eV) for r²SCAN+rVV10, 10% for rev-vdW-DF2, 12% for ωB97M-V, 15% for RPBE-D3 and 17% for HSE06-D3. In 70 random cases, two searches that were at least as thorough as this one differed by over 0.05 eV in five (by up to 1.2 eV, or about 50%), and in a sixth only one of them found a minimum with the molecule whole. So a lower structure is missed in a few per cent or more. In 25 cases, 1.3 to 2 times the area moved the energy by 0.02 eV on average (1%), and 0.19 at most. In 27 cases on nine crystalline faces, a slab half as thick again moved it by 0.01 eV on average (1%) and 0.08 at most, but on rutile TiO₂(110) the thickness moved it by up to 0.3 eV (12%).", "adsorption_energy_eV": {"r²SCAN+rVV10": -0.17, "rev-vdW-DF2": -0.17, "RPBE-D3": -0.15, "HSE06-D3": -0.19, "ωB97M-V": -0.18}, "agreement": "The 5 functionals agree on the sign. They span 0.04 eV, or 24% of r²SCAN+rVV10's value.", "in_r²SCAN+rVV10": {"geometry": {"about": "A bond here is a distance within 0.4 Å of the sum of two covalent radii, or 0.3 Å with H.", "binding": "No atom of it is within bonding distance of the surface, and it has no ordinary hydrogen bond.", "pair_that_comes_nearest_to_a_bond_ang": {"adsorbate N to surface S": 3.3}, "height_of_its_lowest_N_over_the_outermost_S_ang": 2.75, "its_most_changed_bonds_free_and_adsorbed_ang": {"N–H": [[1.013, 1.013], [1.013, 1.013], [1.013, 1.013]]}, "largest_move_in_the_slab_but_for_H_ang": {"S": 0.01}, "shortest_distance_to_its_periodic_images_ang": 11.06}, "parts_of_the_energy_eV": {"straining_the_slab": 0.0, "straining_the_adsorbate": 0.0, "joining_the_two_in_those_shapes": -0.17}, "rVV10's_term_within_the_whole_eV": -0.1, "bader_charges_e": {"net_on_the_adsorbate's_atoms": 0.03}, "dipole_of_the_free_adsorbate_debye": 1.5, "shift_of_the_vacuum_level_on_adsorption_eV": -0.46, "vibrations": {"about": "Harmonic and unscaled. The slab is fixed. Modes against the surface are rough, and those under 100 cm⁻¹ aren't listed.", "free_per_cm": [3594, 3594, 3467, 1668, 1667, 1039], "adsorbed_per_cm": [3590, 3589, 3456, 1657, 1656, 1024, 101], "change_of_zero_point_energy_on_adsorption_eV": 0.02}, "structure": {"about": "In Å, from the slab's nearest atom, with z along the outward normal.", "cell_ang": [[12.693, 0.0, 0.0], [-6.346, 10.992, 0.0], [0.0, 0.0, 20.0]], "adsorbate": ["N -0.01 1.83 2.75", "H 0.79 1.33 3.11", "H 0.01 2.76 3.16", "H -0.84 1.37 3.10"], "nearest_atoms_of_the_slab": ["S 0.00 0.00 0.00", "S -1.59 2.76 0.00", "S 1.59 2.76 0.00", "S -3.17 0.01 0.00", "S 3.17 0.01 0.00", "S 0.00 5.50 0.00", "Mo -1.58 0.93 -1.55", "Mo 1.58 0.93 -1.55", "Mo 0.00 3.67 -1.55", "S 1.58 -2.74 0.00"]}}, "orbital_levels_from_the_vacuum_eV": {"about": "A thin slab's edges differ from a thick crystal's, and may be those of either face. An empty level within 1.2 eV of the vacuum is left out.", "r²SCAN+rVV10": {"clean_slab_over_the_whole_zone": {"highest_filled": -6.16, "lowest_empty": -4.4}, "free_adsorbate": {"highest_filled": -6.49}, "clean_slab_on_the_mesh": {"highest_filled": -6.19, "lowest_empty": -4.34}, "with_the_adsorbate_on_the_mesh": {"highest_filled": -5.71, "lowest_empty": -3.88, "shares_of_those_on_the_adsorbate": [0.03, 0.0]}}, "HSE06": {"clean_slab_over_the_whole_zone": {"highest_filled": -6.38, "lowest_empty": -4.23}, "free_adsorbate": {"highest_filled": -7.36}, "clean_slab_on_the_mesh": {"highest_filled": -6.44, "lowest_empty": -4.16}, "with_the_adsorbate_on_the_mesh": {"highest_filled": -6.0, "lowest_empty": -3.72, "shares_of_those_on_the_adsorbate": [0.0, 0.0]}}}, "runs_below": "They are those on the slab with its adsorbate, and any that ran out of memory. The references' had like inputs, and are left out with their warnings. The first steps were stopped after six on purpose, which the DFT code can call a failure.", "run_times": ["relaxations with a learned potential, and not DFT, 2 runs (52 atoms): 1 to 8 s each on one shared H100.", "anneals by molecular dynamics, and relaxations with a learned potential, and not DFT (52 atoms): 36 s on one shared H100.", "search for poses with the learned potential PET-MAD-S 1.6.0 and D3 (52 atoms): 405 s on 16 vCPUs (AMD EPYC).", "r²SCAN+rVV10 first steps from several poses in the DFT code, 3 runs (52 atoms): 191 to 375 s each on 8 vCPUs (AMD EPYC).", "r²SCAN+rVV10 relaxation, 3 runs (52 atoms): 31 to 152 s each on 8 vCPUs (AMD EPYC).", "r²SCAN+rVV10 forces at displaced structures, for vibrations, in the DFT code (52 atoms): 649 s on 8 vCPUs (AMD EPYC).", "r²SCAN+rVV10 single point, 2 runs (52 atoms): 282 to 339 s each on 8 vCPUs (AMD EPYC).", "rev-vdW-DF2 and RPBE single points (52 atoms): 39 s on 8 vCPUs (AMD EPYC).", "HSE06 single point (52 atoms): 18 s on one H100.", "ωB97M-V single point (52 atoms): 32 s on one H200."]}